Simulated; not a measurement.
{"formula": "Sr3LaPd4", "space_group": "P4/mmm", "property": "electric field gradients and quadrupole couplings", "method": {"name": "r²SCAN", "program": "our DFT code", "known_error": "In our tests on 74 crystals, 83 quadrupole couplings of various elements lay typically 10% from the measured ones, and within 25% four times in five, though small ones can be far off."}, "notes": ["The gradients are for atoms at rest. Vzz is the tensor's principal value of largest size. A coupling is the size of eQVzz/h, for the isotope's tabulated quadrupole moment Q (Stone, IAEA, INDC(NDS)-0833, 2021). A site's number counts its element's sites in the structure's order."], "caution": "Some of these results are doubtful; see the notes after them.", "values": {"sites": {"Sr1": {"Vzz_1e21_V_per_m2": -0.25, "asymmetry": 0.0, "isotope": "87Sr", "quadrupole_coupling_size_MHz": 1.82, "highest_NQR_line_MHz": 0.303}, "Sr2": {"Vzz_1e21_V_per_m2": -0.21, "asymmetry": 0.0, "isotope": "87Sr", "quadrupole_coupling_size_MHz": 1.59, "highest_NQR_line_MHz": 0.264}, "La": {"Vzz_1e21_V_per_m2": 1.93, "asymmetry": 0.0, "Vzz_axis": "along c", "isotope": "139La", "quadrupole_coupling_size_MHz": 9.63, "highest_NQR_line_MHz": 2.06}, "Pd1": {"Vzz_1e21_V_per_m2": 0.95, "asymmetry": 0.0, "isotope": "105Pd", "quadrupole_coupling_size_MHz": 15.2, "highest_NQR_line_MHz": 4.55}, "Pd2": {"Vzz_1e21_V_per_m2": -1.99, "asymmetry": 0.0, "isotope": "105Pd", "quadrupole_coupling_size_MHz": 31.8, "highest_NQR_line_MHz": 9.53}}}, "structure": {"cell": {"a": 3.702, "c": 14.844}, "sites": [["Sr", "1a", 0, 0, 0], ["Sr", "2g", 0, 0, 0.2484], ["La", "1b", 0, 0, 0.5], ["Pd", "2h", 0.5, 0.5, 0.1248], ["Pd", "2h", 0.5, 0.5, 0.3917]], "relaxed_in": "r²SCAN", "starting_structure": "a calculated one from the Alexandria database"}, "ground_state": {"method": "r²SCAN", "program": "our DFT code", "energy_above_hull_meV_per_atom": 50, "magnetic_order": "none"}, "notes_on_the_results": {"notes": ["At La, a coarser mesh of k-points changes the gradient by 5%.", "The gradient at Pd1 and Pd2 is what is left of large parts that cancel. In our repeats of gradients over 0.3 × 10²¹ V/m² that passed our other checks, our DFT code's and VASP's sizes differed by over a quarter at 3 of 36 sites of Pd and 12 of 55 of Pt.", "At Sr1, Sr2, Pd1 and Pd2, a coarser mesh of k-points may change the gradient by up to a quarter, or by 0.04 × 10²¹ V/m² where it is small."]}, "run_times": {"this_property": ["Our DFT code, r²SCAN single point with electric field gradients (8 atoms, 1,936 k-points): 15 s on 16 vCPUs (AMD EPYC).", "Our DFT code, r²SCAN single point with electric field gradients (8 atoms, 864 k-points): 25 s on 4 vCPUs (AMD EPYC).", "Together these used 5.7 vCPU-minutes."]}}